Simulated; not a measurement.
{"formula": "MgZrPd6", "space_group": "P4/mmm", "property": "relaxed structure and formation energy", "method": {"name": "r²SCAN", "program": "dft", "known_error": "On alloys and other crystals with few anions or none in our tests, it missed measured formation enthalpies by 0.05 eV per atom and volumes by 1.5% on average. Its competing phases and elements may have used any of our builds. Put on one zero, their energies agreed within 0.13 meV per atom in nine of ten, but about one magnetic run in fifty ended in another state."}, "notes": ["A learned potential took the relaxation's first steps, and DFT finished it. No distortion of lower symmetry was looked for, except any that an order of spins or orbitals brings, so the crystal may be unstable against one.", "The hull is built from a list of measured and predicted phases of these elements, in the same method. Most of those were relaxed by a learned potential and then loosely by DFT, which in a few left the potential's cell as it was.", "In our tests the cohesive energies of 22 transition metals missed by 0.4 eV per atom on average, and a compound carries its elements' errors in proportion.", "The states at the Fermi level are averaged over about 0.1 eV.", "A label such as Pd1 counts that element's sites, in the structure's order.", "The formation energy is relative to hcp Mg, ω-Zr (lower in r²SCAN than its usual form) and fcc Pd (ferromagnetic in r²SCAN, unlike the real metal; the moments lower that metal by about 10 meV per Pd atom)."], "structure": {"cell": {"a": 5.623, "c": 3.951}, "sites": [["Mg", "1a", 0, 0, 0], ["Zr", "1c", 0.5, 0.5, 0], ["Pd", "2f", 0, 0.5, 0], ["Pd", "4k", 0.2494, 0.2494, 0.5]], "relaxed_in": "r²SCAN", "before_relaxation": {"source": "a guess, made by putting other elements into another crystal's structure, and relaxing or resizing it with learned potentials", "space_group": "P4/mmm", "cell": {"a": 5.629, "c": 3.955}, "sites": [["Mg", "1a", 0, 0, 0], ["Zr", "1c", 0.5, 0.5, 0], ["Pd", "2f", 0, 0.5, 0], ["Pd", "4k", 0.2504, 0.2504, 0.5]]}}, "values": {"formation_energy_eV_per_atom": -0.688, "energy_above_hull_meV_per_atom": 0, "cohesive_energy_eV_per_atom": 4.69, "band_gap_eV": 0.0, "states_at_fermi_level_per_eV_per_atom": 0.64, "unenhanced_sommerfeld_coefficient_mJ_per_K2_per_mol_of_atoms": 1.52, "density_g_per_cm3": 10.02, "volume_Å3_per_atom": 15.62, "magnetic_order": "none", "dimensions_of_bonding": 3, "is_polar": false, "nearest_neighbours_Å": {"Mg–Pd": 2.8, "Pd–Pd": 2.8, "Zr–Pd": 2.81}, "neighbours": {"Mg": "12 Pd (8 at 2.80 and 4 at 2.81 Å) [cuboctahedron]", "Zr": "12 Pd at 2.81 Å [cuboctahedron]", "Pd1": "8 Pd at 2.80 Å, 2 Mg at 2.81 Å and 2 Zr at 2.81 Å [cuboctahedron]", "Pd2": "2 Mg at 2.80 Å, 8 Pd (4 at 2.80, 2 at 2.81 and 2 at 2.82 Å) and 2 Zr at 2.81 Å [cuboctahedron]"}, "shortest_distances_of_other_pairs_Å": {"Mg–Mg": 3.95, "Zr–Zr": 3.95, "Mg–Zr": 3.98}, "lowest_mixture_of_other_formulas": [{"formula": "MgZr2Pd9", "space_group": "P4/mmm", "share_of_atoms": 0.75, "formation_energy_eV_per_atom": -0.747, "structure_is_from": "Alexandria"}, {"formula": "MgPd3", "space_group": "I4/mmm", "share_of_atoms": 0.25, "formation_energy_eV_per_atom": -0.471, "structure_is_from": "the Materials Project"}], "energy_above_that_mixture_meV_per_atom": -9}, "notes_on_the_results": {"notes": ["Another structure of this formula, one from Alexandria in space group P4/mmm too, lies 4 meV per atom above the crystal, which counts as a tie, and has nearly the same volume.", "The relaxed crystal is itself among the listed phases, one built by analogy with a form of MgPd₆Al.", "No lower state came from starting with parallel spins."]}, "run_times": {"relaxation_and_ground_state": ["The learned potential PET-MAD, first guess at the structure, which DFT may not use (8 atoms): 12 s on 4 vCPUs (AMD EPYC).", "r²SCAN single point, 5 runs (8 atoms): from 7 s (250 k-points, light settings) to 13 s (686 k-points) on 4 vCPUs (AMD EPYC), summing to 50 s.", "r²SCAN relaxation (8 atoms, 300 k-points, 5 steps): 17 s on 4 vCPUs (AMD EPYC).", "r²SCAN single point with band energies (8 atoms, 350 k-points, bands at 183 k-points): 15 s on 4 vCPUs (AMD EPYC).", "Together these used 6.3 vCPU-minutes."]}}